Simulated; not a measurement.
{"formula": "Na2LiPuCl6", "space_group": "R3", "property": "relaxed structure and formation energy", "method": {"name": "r²SCAN+rVV10", "program": "dft", "known_error": "On compounds of Pa to Cm in our tests, with or without rVV10, it missed over 50 measured formation enthalpies by 0.07 to 0.08 eV per atom and 147 volumes by 2.2% on average."}, "notes": ["A learned potential took the relaxation's first steps, and DFT finished it. No distortion of lower symmetry was looked for, except any that an order of spins or orbitals brings, so the crystal may be unstable against one.", "The values with spin–orbit coupling rest on a further run, with no atom moved and the spins started along c. All the others leave it out. With Pa to Cm we haven't tested the coupling's effect on the formation energy against measurement, and it can differ much between functionals and between programs.", "The hull is built from a list of measured and predicted phases of these elements, in the same method. Most of those were relaxed by a learned potential and then loosely by DFT, which in a few left the potential's cell as it was.", "In our tests the cohesive energies of Th to Cm missed by up to 1 eV per atom.", "The density takes Pu's mass number as 244.", "A label such as Na1 counts that element's sites, in the structure's order.", "The formation energy is relative to bcc Na, bcc Li, distorted δ-Pu (not its usual form, antiferromagnetic in r²SCAN+rVV10, unlike the real metal) and Cl₂ molecules.", "Our list of phases has no other structure of this formula, so none was compared.", "A partly filled 5f shell has several states in r²SCAN, and a calculation can end in one that is up to 0.1 eV per atom above the lowest, with another gap and another ranking of the magnetic orders.", "The moments on plutonium are the spins alone, without the orbital moment, which opposes the spin and is usually as large or larger. The real moments on plutonium, and their order, may be quite different, or they may vanish. With five 5f electrons plutonium's real moment is about 1 μB at most, and with six it is zero, so a larger spin here doesn't mean a larger real moment.", "Plutonium has no stable isotope, so this crystal is radioactive.", "With spin–orbit coupling a gap in r²SCAN+rVV10 is usually too narrow, so it needn't be nearer the real one than the gap without.", "r²SCAN+rVV10 can choose the wrong magnetic order, or give one to a crystal that really has none."], "caution": "Some of these results are doubtful; see the notes after them.", "values": {"formation_energy_eV_per_atom": -2.243, "energy_above_hull_meV_per_atom": 47, "cohesive_energy_eV_per_atom": 3.79, "band_gap_eV": 1.14, "gap_is_direct": true, "least_direct_gap_eV": 1.14, "density_g_per_cm3": 3.43, "volume_Å3_per_atom": 24.68, "magnetic_order": "ferromagnetic", "kind_of_order_is_decided_in_this_method": false, "net_moment_μB_per_formula_unit": 5.0, "formation_energy_with_spin_orbit_eV_per_atom": -2.232, "band_gap_with_spin_orbit_eV": 0.98, "dimensions_of_bonding": 3, "is_polar": true, "nearest_neighbours_Å": {"Li–Cl": 2.55, "Pu–Cl": 2.7, "Na–Cl": 2.71}, "neighbours": {"Na1": "6 Cl (3 at 2.74 and 3 at 2.84 Å) [NaCl₆ octahedron, angles 77 to 103°]", "Na2": "6 Cl (3 at 2.71 and 3 at 2.88 Å) [NaCl₆ octahedron, angles 80 to 106°]", "Li": "6 Cl (3 at 2.55 and 3 at 2.69 Å) [LiCl₆ octahedron, angles 82 to 98°]", "Pu": "6 Cl (3 at 2.70 and 3 at 2.75 Å) [PuCl₆ octahedron, angles 85 to 96°]", "Cl1": "1 Li at 2.55 Å, 2 Na at 2.74 and 2.88 Å and 1 Pu at 2.75 Å", "Cl2": "1 Li at 2.69 Å, 1 Pu at 2.70 Å and 2 Na at 2.71 and 2.84 Å"}, "shortest_distances_of_other_pairs_Å": {"Na–Pu": 3.66, "Na–Li": 3.71}, "lowest_mixture_of_other_formulas": [{"formula": "NaCl", "space_group": "Fm-3m", "share_of_atoms": 0.4, "formation_energy_eV_per_atom": -2.147, "structure_is_from": "the Materials Project"}, {"formula": "PuCl3", "space_group": "P6_3/m", "share_of_atoms": 0.4, "formation_energy_eV_per_atom": -2.514, "structure_is_from": "the Materials Project"}, {"formula": "LiCl", "space_group": "Fm-3m", "share_of_atoms": 0.2, "formation_energy_eV_per_atom": -2.126, "structure_is_from": "the Materials Project"}], "energy_above_that_mixture_meV_per_atom": 47}, "structure": {"cell": {"a": 6.827, "c": 18.342}, "sites": [["Na", "3a", 0, 0, 0], ["Na", "3a", 0, 0, 0.4979], ["Li", "3a", 0, 0, 0.2022], ["Pu", "3a", 0, 0, 0.6974], ["Cl", "9b", 0.0348, 0.6929, 0.2698], ["Cl", "9b", 0.0436, 0.3581, 0.7737]], "relaxed_in": "r²SCAN+rVV10", "before_relaxation": {"source": "a calculated one from the Alexandria database", "space_group": "R3", "cell": {"a": 6.931, "c": 18.782}, "sites": [["Na", "3a", 0, 0, 0], ["Na", "3a", 0, 0, 0.4967], ["Li", "3a", 0, 0, 0.204], ["Pu", "3a", 0, 0, 0.6967], ["Cl", "9b", 0.0418, 0.6965, 0.2709], ["Cl", "9b", 0.0477, 0.3511, 0.7743]]}}, "notes_on_the_results": {"notes": ["Through its 6 Cl, Na1 shares a face with 1 Li, edges with 3 Pu, and corners with 6 Na (Na–Cl–Na 126 to 127°) and 3 Li. Through its 6 Cl, Na2 shares a face with 1 Pu, edges with 3 Li, and corners with 6 Na (Na–Cl–Na 126 to 127°) and 3 Pu. Through its 6 Cl, Li shares a face with 1 Na, edges with 3 Na, and corners with 3 Na and 6 Pu. Through its 6 Cl, Pu shares a face with 1 Na, edges with 3 Na, and corners with 3 Na and 6 Li.", "The magnetic order is undecided, since the lowest states are too close to rank with confidence.", "A distortion to a lower symmetry strains the crystal by up to 0.2% and shifts atoms by up to 0.02 Å, which is averaged out in the structure that is given. Before that averaging, Pu has 6 Cl at 2.69 to 2.76 Å.", "The band gap is direct, at the zone-boundary point k = (0.5, 0, 0.5). Both edges of the gap belong to the majority spin. r²SCAN puts the filled 5f levels of plutonium too high and the empty ones too low, so the real gap may be much wider than r²SCAN's, as it was by 1.5 to 2 eV in our tests of three dioxides. Here k is in the reciprocal axes of the conventional cell."]}, "run_times": {"relaxation_and_ground_state": ["The learned potential PET-OMat, first guess at the structure, which DFT may not use (10 atoms): 6 s on 4 vCPUs (AMD EPYC).", "r²SCAN+rVV10 single point, 2 runs (10 atoms, spin-polarised): 52 s (98 k-points, light settings) and 78 s (50 k-points) on 4 vCPUs (Intel Xeon).", "r²SCAN+rVV10 single point, 12 runs (spin-polarised): from 22 s (20 atoms, 49 k-points, light settings) to 20 min (40 atoms, 64 k-points, light settings) on 16 vCPUs (Intel Xeon), summing to 68 min.", "r²SCAN+rVV10 single point (40 atoms, 64 k-points, spin-polarised): 20 min on 32 vCPUs (Intel Xeon).", "r²SCAN+rVV10 relaxation, 3 runs (spin-polarised): from 3.4 min (10 atoms, 98 k-points, 7 steps) to 48 min (40 atoms, 64 k-points, 2 steps) on 16 vCPUs (Intel Xeon), summing to 58 min.", "r²SCAN+rVV10 relaxation (40 atoms, 12 k-points, spin-polarised, 7 steps): 20 min on 32 vCPUs (Intel Xeon).", "r²SCAN+rVV10 relaxation, with its SCF unconverged (40 atoms, 12 k-points, spin-polarised): 9.1 min on 16 vCPUs (Intel Xeon).", "r²SCAN+rVV10 single point, with its SCF unconverged (40 atoms, 64 k-points, spin-polarised): 25 min on 16 vCPUs (Intel Xeon).", "r²SCAN+rVV10 single point with band energies, 3 runs (10 atoms, spin-polarised): from 2.8 min (3×3×3 k-mesh, bands at 16 k-points) to 6.5 min (180 k-points, bands at 14 k-points) on 16 vCPUs (Intel Xeon), summing to 14 min.", "r²SCAN+rVV10+SOC single point with band energies, 2 runs (10 atoms, 3×3×3 k-mesh): 3.9 min (bands at 16 k-points) and 12 min (with a search for the band edges over many further k-points) on 16 vCPUs (Intel Xeon).", "Together these used 72 vCPU-hours."]}}